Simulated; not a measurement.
{"formula": "BaSO4", "space_group": "Pnma", "property": "surface energy and band edges", "of": {"face": "(0 0 1)", "termination": "O, with O at 0.40 Å and Ba at 0.77 Å beneath it as cut"}, "method": {"name": "r²SCAN on a slab, with HSE06 for the band edges that are marked so", "program": "dft", "known_error": "In our tests on ten faces, ionisation energies were on average 0.4 eV off in HSE06 and 0.8 in r²SCAN, and up to 1.1 and 1.7 too low (MgO), and seven faces' affinities 0.3 and 0.4 eV off on average, and up to 0.9 and 1.2; the surface energy is untested."}, "notes": ["The band edges are the crystal's own, and leave out the face's states in the gap.", "The cut breaks 16.5 Ba–O (2.78 to 2.91 Å) bonds per nm², for the two new faces together.", "The slab is bare and stoichiometric. A learned potential (PET-OMat) chose its cut and starting positions, from which r²SCAN relaxed it, with its middle held. A reconstruction may have been missed.", "The remaining notes are on the crystal's structure and ground state.", "The gap in r²SCAN is typically 20 to 30% too narrow, by our tests."], "caution": "Some of these results are doubtful; see the notes after them.", "values": {"surface_energy_J_per_m2": 0.41, "ionisation_energy_eV": 7.25, "electron_affinity_eV": 0.23, "ionisation_energy_hse06_eV": 8.11, "electron_affinity_hse06_eV": -0.01, "gap_at_face_eV": 6.19, "filled_surface_states_above_valence_top_eV": 0.31, "empty_surface_states_below_conduction_bottom_eV": 0.52, "tensile_surface_stress_averaged_over_directions_N_per_m": 0.8, "outer_atoms_move_out_from_slab_middle_A": {"O": -0.04}}, "structure": {"cell": {"a": 8.905, "b": 5.454, "c": 7.177}, "sites": [["Ba", "4c", 0.1845, 0.25, 0.1578], ["S", "4c", 0.0635, 0.25, 0.6906], ["O", "4c", 0.1851, 0.25, 0.5502], ["O", "4c", 0.4135, 0.25, 0.8941], ["O", "8d", 0.0807, 0.0291, 0.8115]], "relaxed_in": "r²SCAN", "starting_structure": "a measured one from the Crystallography Open Database", "slab": {"atoms": 72, "thickness_A": 21.5, "surface_cell": {"a": 5.45, "b": 8.91, "gamma": 90.0}}}, "ground_state": {"method": "r²SCAN", "program": "dft", "energy_above_hull_meV_per_atom": 0, "magnetic_order": "none"}, "notes_on_the_results": {"notes": ["The lowest of the face's empty states lies only 0.75 eV under the vacuum level, and so may reach well outside the face.", "The gap is wider than any in our tests, so the band edges may be off by more than in those.", "The remaining notes are on the crystal's structure and ground state.", "Learned potentials relaxed some other structures of this formula and put them higher, and DFT didn't calculate them, so one may still be lower."]}, "run_times": {"this_property": ["The learned potential PET-OMat, first guess at the structure, which DFT may not use (24 atoms): 10 s on 4 vCPUs (Intel Xeon).", "The learned potential PET-OMat, screening and relaxations of candidate slabs, 3 runs (at most 128 atoms): from 2.7 min (1 face) to 12 min (12 faces) on 16 vCPUs, summing to 20 min.", "r²SCAN relaxation in a fixed cell, 6 runs (6 k-points, cell with vacuum): from 18 s (48 atoms, 5 steps) to 1.9 min (120 atoms, 9 steps) on 16 vCPUs (AMD EPYC), summing to 4.6 min.", "r²SCAN single point, 8 runs (cell with vacuum): from 16 s (72 atoms, 2 k-points) to 50 s (120 atoms, 6 k-points) on 16 vCPUs (AMD EPYC), summing to 3.5 min.", "r²SCAN single point, 4 runs: from 16 s (24 atoms, 42 k-points) to 29 s (48 atoms, 6 k-points, cell with vacuum) on 4 vCPUs (AMD EPYC), summing to 80 s.", "r²SCAN single point with band energies, 3 runs (cell with vacuum): from 54 s (72 atoms, 8 k-points, bands at 18 k-points) to 1.9 min (120 atoms, 6 k-points, bands at 14 k-points) on 16 vCPUs (AMD EPYC), summing to 4.0 min.", "r²SCAN single point with band energies, 2 runs (24 atoms, bands at 1 k-point): 10 s (24 k-points) and 14 s (16 k-points) on 4 vCPUs (AMD EPYC).", "HSE06 single point with band energies (24 atoms, 16 k-points, bands at 2 k-points): 20 s on 16 vCPUs (AMD EPYC).", "HSE06 single point, 3 runs (cell with vacuum): from 7.7 min (48 atoms, 6 k-points) to 31 min (72 atoms, 2 k-points) on 16 vCPUs (AMD EPYC), summing to 59 min.", "Together these used 24 vCPU-hours.", "These runs were for 3 cuts of its faces together."]}}